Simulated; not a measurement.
{"formula": "Mg(NO3)2", "space_group": "Pa-3", "property": "surface energy and band edges", "of": {"face": "(1 1 0)", "termination": "half a plane of O, with half a plane of O at 0.16 Å and NO at 0.63 Å beneath it as cut"}, "method": {"name": "r²SCAN on a slab, with HSE06 for the band edges that are marked so", "program": "dft", "known_error": "In our tests on ten faces, ionisation energies were on average 0.4 eV off in HSE06 and 0.8 in r²SCAN, and up to 1.1 and 1.7 too low (MgO), and seven faces' affinities 0.3 and 0.4 eV off on average, and up to 0.9 and 1.2; the surface energy is untested."}, "notes": ["The band edges are the crystal's own, and leave out the face's states in the gap.", "The cut isn't flat, but goes round some atoms.", "The cut breaks 7.4 Mg–O (2.09 Å) bonds per nm², for the two new faces together.", "The slab is bare and stoichiometric. A learned potential (PET-OMat) chose its cut and starting positions, from which r²SCAN relaxed it, with its middle held. A reconstruction may have been missed.", "The remaining notes are on the crystal's structure and ground state.", "The gap in r²SCAN is typically 20 to 30% too narrow, by our tests."], "caution": "Some of these results are doubtful; see the notes after them.", "structure": {"cell": {"a": 7.552}, "sites": [["Mg", "4a", 0, 0, 0], ["N", "8c", 0.3227, 0.3227, 0.3227], ["O", "24d", 0.0617, 0.705, 0.3243]], "relaxed_in": "r²SCAN", "starting_structure": "a calculated one from the Materials Project", "slab": {"atoms": 108, "thickness_A": 16.0, "surface_cell": {"a": 7.55, "b": 10.68, "gamma": 90.0}}}, "values": {"surface_energy_J_per_m2": 0.41, "ionisation_energy_eV": 8.48, "electron_affinity_eV": 4.06, "ionisation_energy_hse06_eV": 9.51, "electron_affinity_hse06_eV": 3.56, "gap_at_face_eV": 3.08, "filled_surface_states_above_valence_top_eV": 1.01, "empty_surface_states_below_conduction_bottom_eV": 0.33, "tensile_surface_stress_averaged_over_directions_N_per_m": 0.5, "outer_atoms_move_out_from_slab_middle_A": {"O": -0.17}}, "ground_state": {"method": "r²SCAN", "program": "dft", "energy_above_hull_meV_per_atom": 0, "magnetic_order": "none"}, "notes_on_the_results": {"notes": ["Relaxing moves O atoms by up to 1.2 Å, so the values are of a face that has rearranged, and may no longer end as it was cut.", "The remaining notes are on the crystal's structure and ground state.", "An estimate puts this formula's other structure higher. It rests on a stored DFT result in the DFT code's r²SCAN+rVV10, shifted by a fit to the scale of the DFT code's r²SCAN. Only the shift depends on a structure that a learned potential relaxed."]}, "run_times": {"this_property": ["The learned potential PET-OMat, first guess at the structure, which DFT may not use (36 atoms): 13 s on 4 vCPUs (AMD EPYC).", "The learned potential PET-OMat, screening and relaxations of candidate slabs, 4 runs: from 2.2 min (at most 128 atoms, 1 face) to 14 min (at most 200 atoms, 5 faces) on 16 vCPUs (Intel Xeon), summing to 23 min.", "r²SCAN relaxation in a fixed cell, 8 runs (cell with vacuum): from 23 s (108 atoms, 4 k-points, 6 steps) to 78 s (108 atoms, 6 k-points, 15 steps) on 16 vCPUs, summing to 5.8 min.", "r²SCAN single point, 11 runs (cell with vacuum): from 9 s (108 atoms, 4 k-points) to 32 s (108 atoms, 9 k-points) on 16 vCPUs, summing to 3.5 min.", "r²SCAN single point, 4 runs: from 9 s (36 atoms, 24 k-points) to 25 s (72 atoms, 4 k-points, cell with vacuum) on 4 vCPUs, summing to 69 s.", "r²SCAN single point with band energies, 4 runs (cell with vacuum): from 64 s (108 atoms, 6 k-points, bands at 14 k-points) to 1.7 min (180 atoms, 4 k-points, bands at 6 k-points) on 16 vCPUs, summing to 5.3 min.", "r²SCAN single point with band energies (36 atoms, 3×3×3 k-mesh, bands at 1 k-point): 10 s on 4 vCPUs (Intel Xeon).", "HSE06 single point with band energies (36 atoms, 3×3×3 k-mesh, bands at 1 k-point): 18 s on 16 vCPUs (Intel Xeon).", "HSE06 single point, 4 runs (4 k-points, cell with vacuum): from 44 s to 1.9 min (both of those: 72 atoms) on 16 vCPUs, summing to 6.0 min.", "Together these used 12 vCPU-hours.", "These runs were for 4 cuts of its faces together."]}}